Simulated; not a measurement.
{"formula": "C11H18O3", "space_group": "P2_1", "property": "band gap", "method": {"name": "HSE06, without phonons or spin–orbit coupling, but for the values that name the coupling", "program": "dft", "known_error": "In our tests on crystals of molecules or rare-gas atoms, HSE06's gap was 2 to 4.6 eV narrower than our G₀W₀'s and 3.8 narrower than one measured band gap, though 0.3 above one edge of absorption."}, "notes": ["Coordinates of k are in the reciprocal axes of the conventional cell."], "structure": {"cell": {"a": 7.436, "b": 6.486, "c": 10.998, "beta": 90.55}, "sites": [["C", "2a", 0.0376, 0, 0.1509], ["C", "2a", 0.1844, 0.7323, 0.3686], ["C", "2a", 0.2094, 0.5757, 0.1609], ["C", "2a", 0.2322, 0.7574, 0.5839], ["C", "2a", 0.2334, 0.9668, 0.1885], ["C", "2a", 0.2507, 0.5398, 0.5393], ["C", "2a", 0.2502, 0.8823, 0.4665], ["C", "2a", 0.2701, 0.7509, 0.2445], ["C", "2a", 0.3246, 0.0639, 0.975], ["C", "2a", 0.3594, 0.8168, 0.6865], ["C", "2a", 0.3638, 1.0041, 0.0877], ["H", "2a", -0.0006, 0.901, 0.0746], ["H", "2a", 0.0158, 0.1595, 0.1224], ["H", "2a", 0.0537, 0.4683, 0.7743], ["H", "2a", 0.0375, 0.7396, 0.3621], ["H", "2a", 0.063, 0.5597, 0.1616], ["H", "2a", 0.0918, 0.7706, 0.613], ["H", "2a", 0.1878, 0.0921, 0.9446], ["H", "2a", 0.2084, 0.1708, 0.5096], ["H", "2a", 0.2668, 0.4286, 0.1896], ["H", "2a", 0.2502, 0.6042, 0.0672], ["H", "2a", 0.2657, 0.0792, 0.2602], ["H", "2a", 0.3355, 0.7256, 0.7681], ["H", "2a", 0.3393, 0.9789, 0.7095], ["H", "2a", 0.3929, 0.917, 0.4508], ["H", "2a", 0.416, 0.7401, 0.2595], ["H", "2a", 0.43, 0.0875, 0.9093], ["H", "2a", 0.4996, 0.7972, 0.6598], ["H", "2a", 0.5044, 0.978, 0.112], ["O", "2a", 0.146, 0.063, 0.4633], ["O", "2a", 0.2286, 0.5294, 0.4188], ["O", "2a", 0.283, 0.3849, 0.5983]], "relaxed_in": "r²SCAN+rVV10", "starting_structure": "a measured one from the Crystallography Open Database"}, "values": {"band_gap_eV": 5.73, "gap_type": "indirect", "valence_top_at": "Γ", "conduction_bottom_at": "zone-boundary point k = (0.5, 0, −0.5)", "least_direct_gap_eV": 5.77, "least_direct_gap_at": "zone-boundary point k = (0.5, 0, 0)", "band_gap_with_spin_orbit_eV": 5.73}, "ground_state": {"method": "r²SCAN+rVV10", "program": "dft", "energy_above_hull_meV_per_atom": 136, "band_gap_eV": 4.71, "magnetic_order": "none"}, "notes_on_the_results": {"notes": ["Spin–orbit coupling doesn't change the gap in r²SCAN on this structure, and so is taken not to change HSE06's.", "The remaining notes are on the crystal's structure and ground state.", "Its volume ends 6% smaller than in the measured structure from which it began. The calculation leaves out thermal and zero-point expansion."]}, "run_times": {"this_property": ["HSE06 single point with band energies (64 atoms, 12 k-points, bands at 6 k-points): 28 s on 16 vCPUs (AMD EPYC).", "r²SCAN single point, 2 runs (64 atoms): 9 s (18 k-points) and 19 s (72 k-points) on 16 vCPUs.", "r²SCAN single point with band energies, 2 runs (64 atoms, 18 k-points): 20 s (bands at 34 k-points) and 23 s (bands at 51 k-points) on 16 vCPUs (AMD EPYC).", "r²SCAN+SOC single point with band energies (64 atoms, 18 k-points, with a search for the band edges over many further k-points): 1.8 min on 16 vCPUs (Intel Xeon).", "Together these used 54 vCPU-minutes.", "Of these, the runs added for a study of the band edges with spin–orbit coupling (methods run: r²SCAN, r²SCAN+SOC) used 47 vCPU-minutes.", "A calculation may also rest on runs that weren't added for it."]}}